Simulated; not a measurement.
{"formula": "SiO2", "space_group": "Ia-3d", "property": "refractive index and optical absorption", "method": {"name": "r²SCAN by independent particles, moved to HSE06's gap, without excitons, local fields, phonons or spin–orbit coupling", "program": "dft", "known_error": "In our tests on 54 crystals with direct gaps over 1.2 eV, it missed the refractive index measured below the gap by 3% on average, while Abbe numbers were about a quarter too high, and absorption near the edge was often only half the measured."}, "notes": ["The onsets share the error of HSE06's gap. In our tests on 19 crystals other than halides to which it gave over 6 eV, HSE06 missed the measured gap, mostly an edge of absorption, by 0.65 eV on average, and was usually too narrow.", "The remaining notes are on the crystal's structure and ground state.", "The gap in r²SCAN is typically 20 to 30% too narrow, by our tests."], "caution": "The crystal's structure or ground state is in some doubt; see the notes after the results.", "structure": {"cell": {"a": 10.13}, "sites": [["Si", "24d", 0.375, 0, 0.25], ["O", "48g", 0.125, 0.2821, 0.9679]], "relaxed_in": "r²SCAN", "starting_structure": "a calculated one from the Open Quantum Materials Database"}, "values": {"refractive_index_at_long_wavelengths": 1.46, "electronic_permittivity": 2.14, "refractive_index_at_589_nm": 1.47, "abbe_number": 91, "onset_of_direct_absorption_at_1_per_μm_eV": 9.15, "onset_above_band_gap_eV": 1.56, "onset_of_direct_absorption_at_10_per_μm_eV": 9.44, "direct_absorption_at_589_nm_per_μm": 0, "efficiency_of_an_ideal_solar_cell_0.5_μm_thick_by_direct_absorption_percent": 0.0}, "measured": ["Measured on SiO2 (α-quartz, P3121): electronic permittivity 2.4.", "Measured on SiO2 (amorphous): electronic permittivity 2.15 (high-frequency dielectric constant).", "Measured on SiO2 (amorphous): electronic permittivity 2.25.", "Measured on SiO2 (amorphous): refractive index 1.46 (glass).", "Measured on SiO2 (tridymite): refractive index 1.47 (average).", "Measured on SiO2 (amorphous): refractive index 1.46 (infrared)."], "ground_state": {"method": "r²SCAN", "program": "dft", "energy_above_hull_meV_per_atom": 14, "magnetic_order": "none"}, "notes_on_the_results": {"notes": ["Every transition is moved up by 1.20 eV, which makes the least direct gap 7.61 eV, as in HSE06. The band gap in HSE06 is 7.59 eV, and without phonons nothing is absorbed between the two.", "The transition across r²SCAN's least direct gap, at Γ, is forbidden or nearly so: its Kane energy 2|p|²/m is under 0.01 eV. The first transition at that point whose mean Kane energy is 1 eV or more lies 1.60 eV higher.", "Direct absorption that is under 1 per μm, but can still matter in a thick piece, begins at the least direct gap of 7.61 eV.", "Up to 15 eV, the mean ε₂, smoothed by 0.1 eV, has peaks of 2.6 at 11.9 eV, 2.6 at 12.7 eV and 2.8 at 13.4 eV.", "The remaining notes are on the crystal's structure and ground state.", "The crystal lies 14 meV per atom above another structure of this formula, a measured one (COD 9005017) in space group P3_221."]}, "run_times": {"this_property": ["HSE06 single point with band energies (36 atoms, 3×3×3 k-mesh, bands at 4 k-points): 16 s on 16 vCPUs (AMD EPYC).", "r²SCAN single point with independent-particle optics (36 atoms, 32 k-points, 214 bands, k·p interpolation between the k-points): 75 s on 4 vCPUs (Intel Xeon).", "r²SCAN single point with independent-particle optics (36 atoms, 32 k-points, 1 k-point for the optics, 75 empty bands): 31 s on 4 vCPUs (Intel Xeon).", "Together these used 11 vCPU-minutes."]}}